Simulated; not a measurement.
{"formula": "Ba4IrO6", "space_group": "R-3c", "property": "effective masses", "method": {"name": "r²SCAN without spin–orbit coupling or phonons, as the bare bands' conductivity masses, averaged over each edge's carriers at 300 K", "program": "The DFT code and BoltzTraP2 26.3.1"}, "notes": ["A carrier's mass is the harmonic mean over directions.", "The distance to the next band is the least at one k-point, among the states within 0.1 eV of the edge.", "The masses are averaged over magnetic domains.", "Spin–orbit coupling on its heavy atoms can change the masses markedly.", "The moments are held in their order, which a real crystal may have lost at 300 K. Another order, even of nearly the same energy, can halve or double a heavy mass.", "Values are capped at 50 mₑ. A heavier mass is only rough, and the interpolation's noise can make it far too light.", "The remaining notes are on the crystal's structure and ground state.", "The ground state's band edges weren't searched for again with spin–orbit coupling, so its gap with that may be too wide. The ground state's two gaps alone don't show whether spin–orbit coupling has inverted the bands.", "The magnetic orders were compared without spin–orbit coupling, which is strong on Ir, and can change which is lowest.", "r²SCAN can choose the wrong magnetic order, or give one to a crystal that really has none."], "caution": "Some of these results are doubtful; see the notes after them.", "structure": {"cell": {"a": 10.257, "c": 12.625}, "sites": [["Ba", "6a", 0, 0, 0.25], ["Ba", "18e", 0.3674, 0, 0.25], ["Ir", "6b", 0, 0, 0], ["O", "36f", 0.0219, 0.1764, 0.4065]], "relaxed_in": "r²SCAN", "starting_structure": "a calculated one from the Materials Project"}, "values": {"electron_mass_mₑ": "over 50", "electron_masses_by_direction_mₑ": {"in the ab plane": 46, "along c": "over 50"}, "electron_density_of_states_mass_mₑ": 21, "effective_density_of_conduction_states_at_300_K_per_cm3": 2.5e+21, "distance_to_the_next_conduction_band_of_its_spin_eV": 0.0, "hole_mass_mₑ": 4.8, "hole_masses_by_direction_mₑ": {"in the ab plane": 4.8, "along c": 4.9}, "hole_density_of_states_mass_mₑ": 5.1, "effective_density_of_valence_states_at_300_K_per_cm3": 2.9e+20, "distance_to_the_next_valence_band_of_its_spin_eV": 0.0}, "ground_state": {"method": "r²SCAN", "program": "dft", "energy_above_hull_meV_per_atom": 0, "magnetic_order": "antiferromagnetic"}, "notes_on_the_results": {"notes": ["Electrons: 45.6 mₑ in the ab plane and 150 along c, with a harmonic mean of 59. Their density-of-states mass, with all bands and valleys, is 21.5 mₑ. At the edge's own wavevector, the next band of its spin lies 0.02 eV higher. Among the states within 0.1 eV of the edge, that vertical distance falls to zero.", "The gap of these bands, 0.36 eV, is well under HSE06's, 1.56, but HSE06 can overstate the gaps of such compounds, so either may be the nearer.", "The real crystal may be a metal, without these band edges.", "The magnetic cell is twice as large as the crystal's primitive cell. That folds the bands, so the next band can be the same one, brought from another wavevector.", "The remaining notes are on the crystal's structure and ground state.", "A distortion to a lower symmetry strains the crystal by up to 0.7% and shifts atoms by up to 0.04 Å, which is averaged out in the structure that is given.", "Without a U, the gap in r²SCAN of a compound with moments on an open d shell can be several times too narrow."], "on_the_method": {"known_error": "We have no test on magnets or on bands as narrow as its electrons' and holes', whose masses depend strongly on the functional, and whose real carriers often hop as small polarons."}}, "run_times": {"this_property": ["r²SCAN single point with band energies, 6 runs (44 atoms, 54 k-points, spin-polarised): from 54 s (bands at 1 k-point) to 10 min (bands at 320 k-points) on 16 vCPUs, summing to 29 min.", "BoltzTraP2, band interpolation and Boltzmann transport (44 atoms, 20 bands, 442 irreducible k-points): 5 s on 4 vCPUs (AMD EPYC).", "Together these used 7.8 vCPU-hours."]}}